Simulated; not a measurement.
{"formula": "MgV2Ir3", "space_group": "P4/mmm", "property": "electric field gradients and quadrupole couplings", "method": {"name": "r²SCAN", "program": "dft", "known_error": "These runs use the DFT code's usual PAW data, as the ground state did."}, "notes": ["The gradients are for atoms at rest. Vzz is the tensor's principal value of largest size. A coupling is the size of eQVzz/h, for the isotope's tabulated quadrupole moment Q (Stone, IAEA, INDC(NDS)-0833, 2021). A site's number counts its element's sites in the structure's order.", "Spin–orbit coupling is left out, which can move the gradients at and beside Ir. In our tests it moved some heavy elements' by next to nothing, and Bi's in Bi₂Se₃ by over half.", "The gradients are those of the magnetic state, whose order, uneven filling of the orbitals or slight distortion can give a site a gradient or an asymmetry that the structure's symmetry forbids. Where it makes a site's atoms differ, the largest is given. An NQR line leaves out the hyperfine field of that order, which would split it.", "The remaining notes are on the crystal's structure and ground state.", "r²SCAN can give a metal moments that are too large, or that the real one lacks, and can choose the wrong order."], "caution": "Some of these results are doubtful; see the notes after them.", "structure": {"cell": {"a": 2.839, "c": 10.571}, "sites": [["Mg", "1a", 0, 0, 0], ["V", "2g", 0, 0, 0.3314], ["Ir", "1d", 0.5, 0.5, 0.5], ["Ir", "2h", 0.5, 0.5, 0.181]], "relaxed_in": "r²SCAN", "starting_structure": "a calculated one from the Alexandria database"}, "values": {"sites": {"Mg": {"Vzz_1e21_V_per_m2": -0.11, "asymmetry": 0.0, "isotope": "25Mg", "quadrupole_coupling_size_MHz": 0.506, "highest_NQR_line_MHz": 0.152}, "V": {"Vzz_1e21_V_per_m2": 0.8, "asymmetry": 0.0, "isotope": "51V", "quadrupole_coupling_size_MHz": 1.0, "highest_NQR_line_MHz": 0.214}, "Ir1": {"Vzz_1e21_V_per_m2": 14.9, "asymmetry": 0.0, "Vzz_axis": "along c", "isotope": "191Ir", "quadrupole_coupling_size_MHz": 294, "highest_NQR_line_MHz": 147}, "Ir2": {"Vzz_1e21_V_per_m2": 20.4, "asymmetry": 0.0, "Vzz_axis": "along c", "isotope": "191Ir", "quadrupole_coupling_size_MHz": 402, "highest_NQR_line_MHz": 201}}}, "ground_state": {"method": "r²SCAN", "program": "dft", "energy_above_hull_meV_per_atom": 22, "magnetic_order": "antiferromagnetic"}, "notes_on_the_results": {"notes": ["By Löwdin's projections in the DFT code, Ir1's d orbitals hold 7.99 electrons, and dxy + dx²−y² − (dxz + dyz)/2 − dz² is −0.08, with z along the axis of Vzz; Ir2's d orbitals hold 8.15 electrons, and dxy + dx²−y² − (dxz + dyz)/2 − dz² is −0.11, with z along the axis of Vzz. These counts move charge from anions to cations, so they compare only between sites with like neighbours, and to about 0.03 electron. A positive imbalance makes Vzz more positive, but uneven p orbitals, which aren't counted, often outweigh it.", "The gradient at Ir1 and Ir2 is less sure than the known error says.", "At Mg and V, a coarser mesh of k-points may change the gradient by up to a quarter, or by 0.04 × 10²¹ V/m² where it is small."]}, "run_times": {"this_property": ["r²SCAN single point with electric field gradients (12 atoms, 1,024 k-points, spin-polarised): 3.9 min on 4 vCPUs (Intel Xeon).", "r²SCAN single point with electric field gradients on a coarser k-mesh as a check (12 atoms, 576 k-points, spin-polarised): 43 s on 4 vCPUs (Intel Xeon).", "r²SCAN single point (12 atoms, 576 k-points, spin-polarised): 28 s on 16 vCPUs (AMD EPYC).", "Together these used 26 vCPU-minutes."]}}